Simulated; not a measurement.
{"property": "XPS core-level shifts at a defect", "host": "4H-SiC", "formula": "SiC", "space_group": "P6_3mc", "defect": "F on a site of C next to N on a site of C", "symbol": "F_C–N_C(0)", "charge": 0, "series": ["Core-level shifts of N in 4H-SiC", "Core-level shifts of F in 4H-SiC", "Core-level shifts of the host's atoms around a guest on a site of C next to N on a site of C in 4H-SiC"], "method": "Every value is calculated by DFT, and not measured, in the plane-wave PAW program VASP 6.6.1. The cell has 160 sites, on a lattice from r²SCAN in our DFT code, with one mean-value k-point, a cutoff of 410 eV and the PAW files C, F, N and Si_GW. The start is the lowest state of this charge in an earlier search of many sites, shapes and spins, in r²SCAN and HSE06. Its relaxation is in the meta-GGA r²SCAN, as a closed shell. That state's bonds, charges and core levels are used to choose at most three atoms, within 5.5 Å of the defect. On that structure, r²SCAN, the screened hybrid HSE06 and the GGA PBEsol give each one's binding energy as the difference of two total energies (ΔSCF), without and with a whole core hole. Its electron leaves the cell, the valence electrons relax, and the atoms and the other core electrons are held. The hole has no spin, and there is no spin–orbit coupling. Such an energy holds a constant of the PAW file, so only its shift is given, from a reference in the same supercell. Our own code aligns each cell with the perfect one by its far atoms' core levels, and takes out the potential of a charged defect's images, as Kumagai and Oba's point charges (Phys. Rev. B 89, 195205) in the crystal's calculated static permittivity. Bader charges are from critic2, with the smooth valence density summed in the whole density's basins, so they can differ from all-electron ones. The warm-ups start from neutral atoms' density, which in a charged cell draws a harmless warning from VASP's mixer (BRMIX).", "definitions": "A positive shift is to a higher binding energy. It's that between two peaks of one sample, with one Fermi level, in the limit of few defects. A defect that moves the Fermi level also moves all the peaks together, which isn't counted. A charged defect's own potential is counted, with no screening by free carriers or by a nearby defect of the other sign. The initial-state part is from the Kohn–Sham core level in the ground state, and the screening part is the rest, which is negative where the electrons screen the hole better than at the reference. The final state is the one that an SCF with a closed shell reached, and there are no satellites, widths or intensities. Few atoms lie beside a dilute defect, so a shift doesn't show that its peak could be seen. A small v is a vacancy.", "lab_check": "This method missed its lab check, whose mark was a mean miss of 25%. On 36 shifts of a host's atom with one or two known bonds changed, r²SCAN's mean miss was 0.63 eV, or 56% of the measured shifts' mean size (59% in HSE06 and 52% in PBEsol). Of the 34 that were measured at 0.3 eV or more, it gave 33 the right sign and 1 almost no shift, but it gave the smaller shift of Si–H in silicon the wrong sign. All are lines of O, C, Si, Ge or As, so no metal's line was checked, and none was measured at a lone defect in a bulk crystal. They are of the same bond at a surface, at an interface or in a film, where its strain, screening and charge differ. Our shift was too large in 13 of the 14 where our defect was charged (mostly O–H), and too small in 15 of the 22 where it was neutral. On 6 shifts between two forms of a guest, mostly in heavily doped or implanted samples, r²SCAN's mean miss was 2.55 eV (89%), with every sign right. Most of that miss is from two shifts in SiO₂ between forms of opposite charge, which it made about 2.5 times too large.", "known_error": "In our tests in r²SCAN, a cell about twice as large moved 35 shifts at 16 charged defects by a mean 0.02 eV (1.5% of their mean size) and at most 0.08, and 12 shifts at 6 neutral ones by a mean 0.04 eV (6%) and at most 0.15, at a deep defect in silicon. A cutoff of 600 eV with harder PAW files for the light elements moved 20 shifts by a mean 0.01 eV (0.7%). Like atoms' core levels in the perfect cells differ by up to 0.04 eV, and mostly by under 0.01, so a shift of under 0.1 eV means little. Searching 61 defects again, with three times the random moves, found a lower state at 7 of their 183 stable charges (4%).", "notes": ["In our tests on a few gas molecules, the frozen core of this PAW file for Si made Si 2p shifts about 10% larger than all-electron ΔSCF's in PySCF with bonds to F or Cl, and about 20% with bonds to O."], "lines": [{"line": "N 1s", "atom": "N1", "which": "the defect's own N", "neighbours_in_r²SCAN": "3 Si at 1.74 to 1.80 Å and 1 F at 2.25 Å", "Bader_charge_in_r²SCAN_e": -2.27, "against": "the line of N_C(+1) in the same crystal", "shift_eV": {"r²SCAN": -2.26, "HSE06": -2.3, "PBEsol": -2.14}, "agreement_between_methods": "The three methods agree on the sign. They span 0.16 eV, or 7% of their mean size.", "parts_in_r²SCAN_eV": {"initial_state": -2.54, "screening": 0.28}, "alignment_and_images_included_in_r²SCAN_eV": -0.34, "reference_sites_in_r²SCAN": [{"neighbours": "4 Si at 1.91 to 1.92 Å", "Bader_charge_e": -2.29}]}, {"line": "F 1s", "atom": "F2", "which": "the defect's own F", "neighbours_in_r²SCAN": "2 Si at 1.64 to 1.98 Å", "Bader_charge_in_r²SCAN_e": -0.97, "against": "the line of F_C(+1) in the same crystal", "shift_eV": {"r²SCAN": -1.09, "HSE06": -1.1, "PBEsol": -1.0}, "agreement_between_methods": "The three methods agree on the sign. They span 0.10 eV, or 9% of their mean size.", "parts_in_r²SCAN_eV": {"initial_state": -1.15, "screening": 0.06}, "alignment_and_images_included_in_r²SCAN_eV": -0.34, "reference_sites_in_r²SCAN": [{"neighbours": "2 Si at 1.79 to 1.80 Å", "Bader_charge_e": -0.99}]}, {"line": "Si 2p", "atom": "Si3", "which": "the Si whose bonds the defect changes most, or one of several such, which is on or near a site of its own, 1.6 Å from the nearest part of the defect", "neighbours_in_r²SCAN": "1 F at 1.64 Å, 2 C at 1.83 Å and 3 Si at 2.40 to 2.65 Å", "Bader_charge_in_r²SCAN_e": 1.96, "against": "the line of Si on the same kind of site in the perfect crystal", "shift_eV": {"r²SCAN": 0.23, "HSE06": 0.26, "PBEsol": 0.21}, "shift_from_the_mean_line_of_all_its_sites_eV": {"r²SCAN": 0.25, "HSE06": 0.28, "PBEsol": 0.23}, "agreement_between_methods": "The three methods agree on the sign. They span 0.05 eV, or 21% of their mean size.", "parts_in_r²SCAN_eV": {"initial_state": 0.36, "screening": -0.13}, "alignment_and_images_included_in_r²SCAN_eV": 0.0, "reference_sites_in_r²SCAN": [{"share": 0.5, "neighbours": "4 C at 1.88 to 1.89 Å", "Bader_charge_e": 2.74, "shift_from_the_mean_eV": -0.02}, {"is_this_atom's": true, "share": 0.5, "neighbours": "4 C at 1.89 to 1.90 Å", "Bader_charge_e": 2.73, "shift_from_the_mean_eV": 0.02}]}], "structure_in_r²SCAN": {"shape": "One N lies 0.42 Å from a 4-fold site of C, with 3 Si at 1.74 to 1.80 Å and 1 F at 2.25 Å. One F lies between the sites, with 2 Si at 1.64 to 1.98 Å. A 4-fold site of C is empty, 3.46 Å from the N and 1.45 Å from the F. Those two atoms are 2.25 Å apart. Of the host's other atoms, these have drawn together: Si–Si from 3.08 to 2.40 Å. The empty site of C is of kind 2 of 2, which has 4 Si at 1.89 Å in the perfect crystal. The site of C that holds N is of kind 1 of 2, which has 4 Si at 1.88 to 1.90 Å in the perfect crystal.", "largest_force_eV_per_Å": 0.02, "triplet_above_the_closed_shell_at_this_structure_and_k_point_eV": 1.6, "nearest_and_most_shifted_atoms": {"columns": "atom, x, y and z (Å from the defect's middle), Bader charge (e), and initial-state shift (eV; C 1s, F 1s, N 1s and Si 2p) from its own site in the perfect crystal, or for one of the defect's own atoms from its reference", "rows": ["N1 0.714 -0.673 1.608 -2.27 -2.54", "F2 0.133 0.410 -0.276 -0.97 -1.15", "Si3 0.718 -0.577 -1.442 +1.96 +0.36", "Si4 0.697 -2.386 1.893 +2.83 +0.13", "Si5 2.206 0.226 1.876 +2.81 +0.23", "Si6 -0.812 0.239 1.905 +2.81 +0.36", "Si7 -2.424 -0.460 -0.691 +1.90 -0.10", "Si8 -0.987 1.998 -0.637 +2.29 +0.54", "Si9 -0.682 0.162 -3.245 +2.11 -0.04", "C10 -0.881 2.032 1.250 -2.69 -0.01", "C11 2.343 0.273 -1.463 -2.76 -0.20", "Si12 2.212 2.008 -0.726 +2.72 +0.09", "C13 0.621 2.852 -1.338 -2.67 +0.25", "C14 0.694 -2.433 3.767 -2.74 -0.18", "C15 2.250 0.268 3.753 -2.74 -0.13", "C16 -0.853 0.264 3.767 -2.75 -0.12", "C17 -2.363 -2.305 -1.341 -2.67 +0.31", "C18 -2.311 1.109 -3.791 -2.66 +0.32", "C19 0.691 -2.407 -1.383 -2.75 +0.28"]}, "references": {"F_C(+1)": "One F lies 0.86 Å from a 4-fold site of C, with 2 Si at 1.79 to 1.80 Å. The site of C that holds F is of kind 2 of 2, which has 4 Si at 1.89 Å in the perfect crystal.", "N_C(+1)": "One N lies on a 4-fold site of C, with 4 Si at 1.91 to 1.92 Å. The site of C that holds N is of kind 1 of 2, which has 4 Si at 1.88 to 1.90 Å in the perfect crystal."}, "primitive_cell_Å": ["3.0779 0.0000 0.0000", "-1.5390 2.6655 0.0000", "0.0000 0.0000 10.0772"], "supercell_matrix": [[0, 4, 0], [2, -1, -1], [-5, -2, 0]], "nearest_image_Å": 12.3}, "run_times": ["r²SCAN relaxation in VASP, with core levels and a triplet's single point, 3 runs (160 atoms): 338 to 634 s each on 16 vCPUs (AMD EPYC).", "r²SCAN relaxation of the perfect cell in VASP, with core levels and Bader charges (160 atoms): 369 s on 16 vCPUs (AMD EPYC).", "r²SCAN single point in VASP, and its Bader charges in critic2, 4 runs (160 atoms): 153 to 254 s each on 16 vCPUs (AMD EPYC).", "r²SCAN single points without a core hole and with each, in VASP, from a semilocal warm-up, 5 runs (160 atoms): 234 to 752 s each on 16 vCPUs (AMD EPYC, Intel Xeon).", "HSE06 single point without a core hole, in VASP, from a semilocal warm-up, 4 runs (160 atoms): 336 to 729 s each on 16 vCPUs (AMD EPYC, Intel Xeon).", "HSE06 single point with a core hole, in VASP, from a semilocal warm-up, 9 runs (160 atoms): 397 to 755 s each on 16 vCPUs (AMD EPYC).", "PBEsol single points without a core hole and with each, in VASP, from a semilocal warm-up, 5 runs (160 atoms): 180 to 249 s each on 16 vCPUs (AMD EPYC).", "PBEsol single point without a core hole, in VASP, from a semilocal warm-up (160 atoms): 72 s on 16 vCPUs (AMD EPYC)."]}